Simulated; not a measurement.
{"series": "Capture at the (+2/+1) level of S_Ge in germanium, alone and with a neighbouring defect", "what_changes": "the neighbour", "about": "These values are gathered from the members' own records, and the series may have further members that aren't given here. A pair of members is compared in the methods that have both. The methods disagree on it if two put it in opposite orders, each by more than any stated margin, and it's otherwise too close to tell if one is within that margin. Signs are counted likewise. A percentage is null where the mean size is within the margin. Agreement between methods doesn't show that they're right.", "quantities": [{"quantity": "the level above the valence band, in eV", "methods_and_checks": ["DFT, in supercells of 120 to 224 sites, with the screened hybrid HSE06, r²SCAN with 1/ε∞ of exact exchange (DD-r²SCAN), the middle-range hybrid HISS and plain r²SCAN. Each has its own band edges and its own curves, along the line between the two charges' minima. A small v is a vacancy. HSE06's levels passed their lab check, missing 55 measured ones, mostly in Si, Ge and GaN, by 0.13 eV on average (10% of the gap), while HISS's and r²SCAN's failed it. HSE06's differences within a host missed by 0.14 eV, nearly their own mean size, its only three in oxides were about 0.4 eV too shallow, and no gate oxide or silicon nitride was checked."], "members": [{"member": "S_Ge", "HSE06": 0.29, "DD-r²SCAN": 0.19, "HISS": 0.5}, {"member": "S_Ge–O_i", "note": "Its own record has further notes.", "HSE06": 0.27, "HISS": 0.37, "r²SCAN": 0.05}, {"member": "S_Ge–Si_Ge", "note": "Its own record has further notes. It's outside the gap in r²SCAN.", "DD-r²SCAN": 0.13, "HISS": 0.34}, {"member": "S_Ge–Sn_Ge", "HSE06": 0.33, "HISS": 0.54, "r²SCAN": 0.07}]}, {"quantity": "the mean of the two charges' relaxation energies, in eV", "methods_and_checks": ["DFT, in supercells of 120 to 224 sites, with the screened hybrid HSE06, r²SCAN with 1/ε∞ of exact exchange (DD-r²SCAN), the middle-range hybrid HISS and plain r²SCAN. Each has its own band edges and its own curves, along the line between the two charges' minima. A small v is a vacancy. These missed their lab check: 20 in HSE06, mostly in GaN, were too large by 0.17 eV on average (53% of their mean), as an offset and not a factor, though changes within a host were good to 28%."], "members": [{"member": "S_Ge"}, {"member": "S_Ge–O_i", "note": "Its own record has further notes. r²SCAN's rests on an extended curve."}, {"member": "S_Ge–Si_Ge", "note": "Its own record has further notes."}, {"member": "S_Ge–Sn_Ge"}]}, {"quantity": "the classical barrier to capturing a hole, in eV, where the level is in the gap and the curves give one under 2.5", "methods_and_checks": ["DFT, in supercells of 120 to 224 sites, with the screened hybrid HSE06, r²SCAN with 1/ε∞ of exact exchange (DD-r²SCAN), the middle-range hybrid HISS and plain r²SCAN. Each has its own band edges and its own curves, along the line between the two charges' minima. A small v is a vacancy. These missed their lab check: half of 16 in HSE06 were 0.12 to 2.3 eV where the measured activation energy is under 0.09, so a high one doesn't show that the real capture is slow."], "members": [{"member": "S_Ge", "r²SCAN": 0.0}, {"member": "S_Ge–O_i", "note": "Its own record has further notes.", "HSE06": 0.0, "DD-r²SCAN": 0.01, "HISS": 0.0, "r²SCAN": 0.01}, {"member": "S_Ge–Si_Ge", "note": "Its own record has further notes.", "HSE06": 0.0, "DD-r²SCAN": 0.01, "HISS": 0.0}, {"member": "S_Ge–Sn_Ge"}]}]}